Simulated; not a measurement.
{"material": "amorphous SiO₂/largely crystalline HfO₂ with an oxide layer of 75% Li and 25% Al", "family": "dipole layers between amorphous silica and largely crystalline hafnia", "design": {"dopant": "Al", "codopant": "Li", "share": 75}, "added_cations_1e14_per_cm2": {"Al": 1.81, "Li": 5.44}, "method": "Learned potentials made this structure. NEP89 quenched the two films, and PET-MAD relaxed them, and then, with every mass set to 25 u, melted the middle of the stack at 5000 K, held it at 3200 K for 4.5 ps, cooled it to 1400 K in 9 ps and then to 100 K, and relaxed it. r²SCAN at 500 eV (PAW, Γ point, dipole correction) then relaxed it for up to 12 steps, towards 0.12 eV/Å. Atoms tagged 0 stayed where the potentials put them, and those tagged 2 moved as one body. The undoped stacks' and crystalline oxides' values were calculated beforehand in the DFT code, with the same PAW files. A threshold shift is the vacuum step of a blank, which is the same stack with a layer of HfO₂, less this stack's.", "check_against_measurements": "This method missed its check: for six elements, differences between mean shifts were 0.32 V off, where 0.25 was allowed and predicting no change gives 0.44. That supports a large change's direction, and not its size. The other quantities are unchecked. Measured with Al alone, in other stacks: +40 mV for each 10¹⁴/cm² (Suarez-Segovia et al., IEEE Electron Device Letters), and +0.12 V for 0.56 nm of its oxide (Zheng et al., IEEE Transactions on Electron Devices, 2022). No measured shift was compared for Li.", "limits": "There is no silicon channel, gate metal or fixed charge, and the layer was put at the interface by hand. The potentials have no explicit long-range electrostatics. PET-MAD's energies favour large dipoles more than r²SCAN's do, so it probably exaggerates differences between layers. The slab's free faces can set its gap. The melt's height is fixed by an assumed volume for each oxide, which the added thickness mostly repeats.", "note": "This is one small glass. Its step scatters from glass to glass by 0.6 to 1.2 V, depending on the layer, so only the mean of many is a prediction. A state's shares are as the DFT code divides it among the atoms, and another division would give other shares.", "zero_of_the_shifts": "The blank only adds HfO₂ to HfO₂, which should shift nothing, yet its vacuum step lies 0.26 ± 0.05 V from that of the stack with no layer, for an unknown cause. So the zero of these shifts is unsure by about that much, and those from the blank were mostly more negative than the measured ones.", "threshold_shift_of_all_cells_V": {"mean": -0.633, "standard_error": 0.081, "cells": 126, "mean_from_the_stack_with_no_layer": -0.372}, "r2SCAN": {"vacuum_step_hafnia_less_silica_eV": -1.548, "slab_gap_eV": 4.009, "highest_filled_state_shares": {"O": 0.93, "Si": 0.05, "Hf": 0.0, "Li": 0.01, "Al": 0.0}, "lowest_empty_state_shares": {"O": 0.39, "Si": 0.0, "Hf": 0.6, "Li": 0.0, "Al": 0.0}, "threshold_shift_V": 0.253, "largest_force_left_eV_per_angstrom": 0.075, "dopants": {"Al": {"effective_coordination_number": 3.94, "oxygen_bond_angstrom": 1.774, "share_of_its_oxygens_on_Si": 0.71, "share_of_its_oxygens_on_Hf": 0.43}, "Li": {"effective_coordination_number": 3.35, "oxygen_bond_angstrom": 1.968, "share_of_its_oxygens_on_Si": 0.65, "share_of_its_oxygens_on_Hf": 0.45}}, "Si_O_Si_bridges": 39, "oxygens_on_one_Si": 18, "O_O_bonds": 0}, "structure_from_the_learned_potentials": {"cell_angstrom": [10.5, 10.5, 28.0], "elements": "O O Si O O O O Si O O O Si O O O Si O Si Si O O O O O O O Si O Si Si O O O Si O O Si O Si O Si O O O O Si O O Si O Si O O O O Si O O Si O O Si Si O O Si Si O Si Si O O O O Hf O O O O O O O O O Hf Hf O Hf Hf O O Hf O Hf O O O Hf O Hf Hf O O O O O O Hf Hf O O O Hf Hf O O Hf O Hf O O Hf O O O Hf O O O O Hf Hf O Hf O O O Hf O O O O Hf Hf Li Li O O Li O Al O O Li Li Li Al O", "tags": "10001001100001100100101100100110101011111001100111110011100001001111001122121112221222121112211211212121222122111212121122221221111222112111212111111111111111", "positions_angstrom": [[6.407, 9.169, 10.114], [10.329, 9.98, 5.654], [3.38, 1.358, 6.357], [6.757, 5.049, 8.55], [3.085, 7.562, 11.872], [6.169, 8.656, 5.853], [4.841, 9.188, 8.036], [3.548, 0.424, 11.524], [4.925, 3.859, 17.048], [3.032, 5.545, 5.428], [8.821, 7.913, 5.73], [7.364, 7.682, 6.397], [7.902, 3.769, 6.582], [8.097, 7.569, 10.658], [3.288, 1.737, 10.579], [0.332, 0.782, 6.472], [10.494, 8.426, 7.762], [4.263, 2.082, 9.316], [10.331, 9.633, 8.851], [9.469, 2.91, 8.578], [9.654, 4.102, 11.251], [4.723, 3.605, 9.178], [4.644, 6.004, 10.255], [5.538, 1.026, 9.383], [10.488, 4.592, 6.873], [1.016, 7.548, 5.463], [10.34, 3.463, 9.857], [3.54, 8.05, 6.091], [9.413, 3.357, 7.017], [4.378, 6.511, 11.8], [8.778, 2.449, 15.441], [0.295, 0.471, 8.075], [0.712, 9.331, 10.119], [10.304, 8.426, 6.132], [8.244, 4.196, 17.024], [1.853, 0.997, 6.036], [2.306, 8.574, 12.955], [8.557, 7.944, 13.097], [6.177, 6.353, 15.826], [9.215, 0.184, 14.13], [0.405, 3.379, 12.179], [9.912, 2.078, 6.15], [6.963, 6.157, 6.093], [5.749, 7.141, 12.355], [0.828, 4.646, 9.332], [3.625, 4.202, 6.195], [1.872, 6.428, 7.594], [2.325, 10.121, 12.288], [7.767, 8.499, 9.426], [3.907, 9.745, 10.393], [5.71, 4.761, 9.841], [4.57, 6.336, 16.21], [3.558, 1.579, 7.964], [3.666, 2.724, 5.505], [1.672, 4.207, 12.699], [5.183, 9.945, 9.415], [4.734, 0.852, 12.474], [4.324, 0.111, 5.89], [2.386, 6.914, 6.11], [5.187, 4.408, 6.562], [7.48, 7.823, 7.996], [9.97, 7.334, 13.669], [4.714, 9.126, 6.434], [2.556, 3.998, 7.418], [10.118, 5.801, 13.858], [8.976, 1.751, 13.956], [2.801, 4.776, 13.788], [4.067, 5.227, 12.798], [6.7, 4.818, 6.939], [1.29, 4.928, 7.83], [10.303, 2.48, 13.352], [8.744, 9.77, 9.195], [6.374, 5.625, 22.507], [1.124, 8.379, 20.747], [2.926, 3.181, 16.809], [1.116, 5.651, 20.555], [3.042, 6.777, 18.243], [3.112, 3.574, 14.852], [6.355, 4.49, 19.042], [4.628, 8.381, 20.735], [4.627, 0.406, 20.55], [6.375, 0.375, 22.503], [1.075, 9.709, 16.872], [2.872, 5.626, 22.501], [9.877, 9.499, 21.044], [8.123, 1.662, 22.14], [3.85, 1.585, 17.673], [8.123, 6.911, 22.137], [1.051, 0.434, 18.378], [1.292, 1.976, 17.063], [1.066, 4.464, 16.796], [4.624, 1.664, 22.134], [4.623, 3.129, 20.744], [4.499, 10.31, 18.21], [6.64, 6.421, 17.441], [9.874, 8.064, 22.572], [6.503, 4.955, 15.05], [8.009, 0.348, 18.373], [6.372, 8.066, 22.559], [4.674, 5.536, 18.252], [4.624, 6.916, 22.128], [8.333, 9.662, 16.744], [6.372, 2.816, 22.568], [6.102, 1.608, 14.898], [1.12, 3.127, 20.744], [9.871, 5.622, 22.507], [8.13, 8.376, 20.747], [10.083, 8.474, 17.121], [9.869, 4.246, 21.037], [9.871, 2.814, 22.565], [4.229, 9.075, 16.79], [9.981, 4.362, 18.886], [8.151, 5.512, 18.48], [2.871, 4.247, 21.037], [9.894, 9.651, 18.895], [2.878, 8.065, 22.558], [3.007, 7.654, 16.093], [9.878, 0.373, 22.516], [9.993, 3.126, 17.123], [2.914, 4.305, 18.714], [2.872, 2.815, 22.564], [2.877, 9.498, 21.033], [8.13, 0.4, 20.559], [4.625, 5.651, 20.551], [9.704, 6.846, 18.318], [1.122, 1.662, 22.136], [2.879, 0.374, 22.501], [6.446, 4.345, 11.177], [0.706, 2.437, 10.809], [6.364, 9.758, 18.923], [6.675, 3.06, 16.06], [6.374, 4.247, 21.038], [8.121, 3.122, 20.744], [1.121, 6.913, 22.136], [6.809, 1.775, 17.7], [9.698, 8.086, 15.16], [8.121, 5.65, 20.555], [1.203, 5.811, 18.342], [6.688, 7.689, 15.152], [2.736, 9.843, 18.989], [1.12, 0.404, 20.555], [9.668, 1.607, 18.348], [6.381, 9.498, 21.033], [7.972, 9.176, 14.73], [0.722, 5.701, 15.326], [5.32, 2.681, 18.596], [2.965, 8.675, 14.381], [7.723, 1.979, 12.906], [0.298, 9.899, 11.804], [1.108, 7.103, 16.73], [6.253, 0.934, 13.272], [0.7, 8.214, 12.943], [6.812, 9.727, 13.088], [7.871, 3.398, 11.628], [2.348, 8.491, 10.102], [6.134, 5.039, 13.017], [7.119, 8.188, 12.041], [2.388, 6.079, 14.627]]}, "structure_after_r2SCAN": {"cell_angstrom": [10.5, 10.5, 28.0], "elements": "O O Si O O O O Si O O O Si O O O Si O Si Si O O O O O O O Si O Si Si O O O Si O O Si O Si O Si O O O O Si O O Si O Si O O O O Si O O Si O O Si Si O O Si Si O Si Si O O O O Hf O O O O O O O O O Hf Hf O Hf Hf O O Hf O Hf O O O Hf O Hf Hf O O O O O O Hf Hf O O O Hf Hf O O Hf O Hf O O Hf O O O Hf O O O O Hf Hf O Hf O O O Hf O O O O Hf Hf Li Li O O Li O Al O O Li Li Li Al O", "tags": "10001001100001100100101100100110101011111001100111110011100001001111001122121112221222121112211211212121222122111212121122221221111222112111212111111111111111", "positions_angstrom": [[6.422, 9.14, 10.106], [10.329, 9.98, 5.654], [3.38, 1.358, 6.357], [6.757, 5.049, 8.55], [3.211, 7.426, 11.834], [6.169, 8.656, 5.853], [4.841, 9.188, 8.036], [3.613, 0.309, 11.524], [5.115, 3.438, 16.879], [3.032, 5.545, 5.428], [8.821, 7.913, 5.73], [7.364, 7.682, 6.397], [7.902, 3.769, 6.582], [8.127, 7.476, 10.563], [3.377, 1.674, 10.637], [0.332, 0.782, 6.472], [10.494, 8.426, 7.762], [4.281, 2.063, 9.321], [10.331, 9.633, 8.851], [9.469, 2.91, 8.578], [9.72, 3.926, 11.274], [4.723, 3.605, 9.178], [4.745, 5.948, 10.225], [5.557, 1.004, 9.368], [10.488, 4.592, 6.873], [1.016, 7.548, 5.463], [10.387, 3.423, 9.824], [3.54, 8.05, 6.091], [9.413, 3.357, 7.017], [4.476, 6.36, 11.778], [8.993, 1.994, 15.302], [0.295, 0.471, 8.075], [0.71, 9.323, 10.127], [10.304, 8.426, 6.132], [8.491, 3.785, 16.837], [1.853, 0.997, 6.036], [2.41, 8.401, 12.916], [8.702, 7.601, 12.995], [6.385, 6.004, 15.708], [9.453, -0.193, 13.861], [0.522, 3.172, 12.095], [9.912, 2.078, 6.15], [6.963, 6.157, 6.093], [5.855, 6.923, 12.374], [0.82, 4.662, 9.334], [3.625, 4.202, 6.195], [1.872, 6.428, 7.594], [2.414, 9.974, 12.314], [7.774, 8.493, 9.413], [3.904, 9.683, 10.341], [5.771, 4.695, 9.828], [4.782, 5.975, 16.092], [3.558, 1.579, 7.964], [3.666, 2.724, 5.505], [1.824, 3.938, 12.618], [5.208, 9.919, 9.409], [4.873, 0.615, 12.428], [4.324, 0.111, 5.89], [2.386, 6.914, 6.11], [5.187, 4.408, 6.562], [7.48, 7.823, 7.996], [10.135, 7.015, 13.532], [4.714, 9.126, 6.434], [2.556, 3.998, 7.418], [10.318, 5.484, 13.686], [9.175, 1.382, 13.783], [2.974, 4.463, 13.683], [4.188, 5.01, 12.694], [6.7, 4.818, 6.939], [1.29, 4.928, 7.83], [10.487, 2.153, 13.205], [8.748, 9.767, 9.206], [6.592, 5.143, 22.345], [1.342, 7.897, 20.584], [3.124, 2.741, 16.638], [1.333, 5.17, 20.393], [3.224, 6.311, 18.108], [3.32, 3.222, 14.688], [6.566, 4.028, 18.872], [4.845, 7.899, 20.572], [4.844, -0.076, 20.387], [6.592, -0.107, 22.34], [1.293, 9.23, 16.734], [3.089, 5.145, 22.338], [10.094, 9.017, 20.882], [8.34, 1.18, 21.977], [4.061, 1.151, 17.524], [8.34, 6.429, 21.974], [1.281, -0.027, 18.216], [1.508, 1.518, 16.9], [1.266, 4.013, 16.623], [4.842, 1.182, 21.971], [4.84, 2.648, 20.582], [4.726, 9.882, 18.064], [6.864, 6.0, 17.316], [10.091, 7.582, 22.409], [6.71, 4.609, 14.923], [8.218, -0.054, 18.238], [6.589, 7.585, 22.396], [4.878, 5.102, 18.093], [4.841, 6.434, 21.966], [8.568, 9.309, 16.602], [6.589, 2.334, 22.406], [6.302, 1.232, 14.822], [1.337, 2.645, 20.581], [10.088, 5.14, 22.345], [8.347, 7.894, 20.584], [10.268, 8.029, 17.003], [10.087, 3.764, 20.874], [10.088, 2.332, 22.402], [4.46, 8.643, 16.661], [10.191, 3.891, 18.724], [8.358, 5.052, 18.325], [3.088, 3.765, 20.874], [10.116, 9.2, 18.748], [3.095, 7.584, 22.395], [3.164, 7.262, 15.994], [10.095, -0.108, 22.353], [10.216, 2.66, 16.961], [3.117, 3.84, 18.541], [3.089, 2.334, 22.401], [3.094, 9.017, 20.87], [8.347, -0.082, 20.396], [4.842, 5.169, 20.389], [9.884, 6.396, 18.194], [1.34, 1.181, 21.973], [3.096, -0.107, 22.338], [6.54, 4.197, 11.119], [0.819, 2.361, 10.651], [6.597, 9.308, 18.761], [6.887, 2.699, 15.941], [6.591, 3.766, 20.876], [8.338, 2.641, 20.582], [1.338, 6.431, 21.973], [7.038, 1.388, 17.575], [9.879, 7.72, 15.038], [8.339, 5.168, 20.392], [1.388, 5.34, 18.19], [6.911, 7.354, 15.069], [2.962, 9.39, 18.83], [1.337, -0.078, 20.392], [9.906, 1.156, 18.202], [6.598, 9.017, 20.871], [8.177, 8.855, 14.626], [0.867, 5.32, 15.193], [5.504, 2.247, 18.433], [3.036, 8.392, 14.357], [7.885, 1.662, 12.793], [0.308, 9.73, 11.892], [1.268, 6.661, 16.627], [6.413, 0.629, 13.184], [0.826, 7.969, 12.842], [6.967, 9.434, 13.032], [7.934, 3.156, 11.552], [2.339, 8.45, 10.051], [6.249, 4.826, 12.938], [7.235, 7.926, 12.015], [2.57, 5.735, 14.575]]}, "run_times": ["melt and quench of 2 cells with the learned potential PET-MAD, 64 runs (158 atoms): 1,994 to 8,509 s each on 4 vCPUs (AMD EPYC, Intel Xeon).", "r²SCAN relaxation, 126 runs (158 atoms): 89 to 1,089 s each on 16 vCPUs (AMD EPYC, Intel Xeon).", "HSE06 single point, 4 runs (158 atoms): 384 to 628 s each on 16 vCPUs (AMD EPYC, Intel Xeon)."]}